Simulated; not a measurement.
{"material": "BaSi₆ on AlGaN₂(10-10)", "family": "contacts to nitride semiconductors", "design": {"semiconductor": "AlGaN2", "face": "(10-10)", "contact": "BaSi6"}, "name": "BaSi₆ on AlGaN₂(10-10)", "semiconductor": "AlGaN2", "semiconductor_face": "(10-10)", "contact": "BaSi6", "contact_structure": "relaxed from COD 8103027", "contact_space_group": "Cmcm", "spin": "none, so any magnetic order is left out", "terminating_element": null, "segregated_element": null, "method": "Periodic cells of alternating semiconductor and contact, each with two interfaces and its own orientation of the contact, which takes the strain. The learned potential PET-MAD chose each cell's endings and arrangement. Our DFT code then relaxed all but the semiconductor's middle in r²SCAN (PAW, 480 eV). A barrier joins r²SCAN's Fermi level to the bulk's HSE06 band edges through the electrostatic potential in that middle, with spin–orbit coupling in the valence edge. It is the named face's, and the interface energy is the mean of that face's and the opposite one's. The interface energy is against the bulk semiconductor and the strained contact, whose strain energy is the learned potential's, at the chemical potentials given, which are in the middle of any range that is left free, and against the pure element for any added atoms. That with no reservoir has each cell at the potentials that favour it least, of those that the two crystals allow with the difference between the two mixed elements held as given. A relaxation has settled once its forces are under 0.12 eV/Å and the next step promises under 0.03 eV, or once they are under 0.35 eV/Å and two steps have gained under 0.03 eV.", "check_against_measurements": {"summary": "This method failed its comparison with measurements on such contacts. Against published electron barriers of 13 contacts on GaN and AlN, it was 1.16 eV off (root mean square), though studies of n-type and p-type layers differ by more than that among themselves. Within one study, the difference between two contacts was 1.00 eV off, which is worse than the 0.42 eV of predicting none. AlGaN₂, BN, most compounds and interface energies are unchecked. That comparison came before the search was made to favour stoichiometric faces, and a rerun of most of its cases was still worse than predicting none. The calculated gaps of GaN and AlN are 3.15 and 5.61 eV, against a measured 3.43 (Liu et al., MRS Proceedings) and 6.02 (Physical Review B 82, 075208, 2010). So these values are this method's, and aren't known to be a real contact's.", "properties": {}}, "notes": ["with one cell, the barrier is that of the arrangement found, and another search could give a different one", "this face is nonpolar, but the ordered crystal's two sides differ, so the barrier is one side's, and is rough, as the potential's slope in the semiconductor's middle is followed in a straight line to the face", "every interface is clean and at 0 K; the search lets the outer 3 to 4 Å of each crystal mix, which for a reactive metal can take up most or all of the contact, as that may be only 11 Å thick", "the search is short and can miss the lowest arrangement, and the barriers have no image lowering or band bending", "the k-mesh is shifted to leave out the zone's centre, so states at a band's very edge aren't sampled; a negative barrier means that the Fermi level lies in the band, and its size is rough", "VASP supplied the band edges' small steps from the k-mesh to the true extrema, and the spin–orbit shift", "the two mixed elements' chemical potentials differ as the energies of formation of AlN and GaN do, or as nearly as the contact allows", "in choosing the cells, any more or less N than a stoichiometric face has was priced at whichever end of the semiconductor's range of chemical potentials favours it least", "AlGaN₂ is an ordered crystal, which stands for the alloy with equal parts"], "electron_barrier_eV": 1.0, "hole_barrier_eV": 3.18, "hse06_band_gap_eV": 4.18, "interface_energy_J_per_m2": 0.16, "interface_energy_with_no_reservoir_J_per_m2": 0.62, "values_are": "means over the cells", "cells_without_a_result": 0, "barrier_standard_error_eV": 0.27, "barrier_standard_error_is": "from the 0.27 eV by which such a contact's cells usually scatter", "chemical_potentials_against_the_elements_eV": {"Al": -2.6, "Ga": -0.65, "N": -0.65, "Ba": -0.32, "Si": -0.05}, "cells": [{"contact_face": "(001)", "contact_strains_percent": [-2.3, -6.1], "area_angstrom2": 64.1, "formula": "Al32Ba13Ga33N69Si58", "electron_barrier_eV": 1.0, "hole_barrier_eV": 3.18, "interface_energy_J_per_m2": 0.16, "rough_electron_barrier_at_the_opposite_face_eV": 0.94, "k_mesh": [4, 4, 1], "largest_force_eV_per_angstrom": 0.132, "relaxation_settled": true, "thickest_mixed_layer_angstrom": 0.3, "contact_atoms": 71, "contact_atoms_over_3.6_angstrom_from_the_semiconductors": 54, "structure_from_the_learned_potential": {"lattice_angstrom": [[6.291, 5.098, 0.0], [-6.291, 5.098, 0.0], [-4.696, -0.813, 46.715]], "species": ["Si", "Si", "Si", "Ba", "Ba", "Ba", "Si", "Si", "Ba", "Ga", "Si", "Si", "N", "N", "N", "N", "N", "Al", "Al", "N", "N", "Al", "Al", "N", "N", "Ga", "Ga", "N", "N", "Ga", "Ga", "Al", "N", "Al", "N", "Al", "N", "Al", "N", "Ga", "N", "Ga", "N", "Ga", "N", "Ga", "N", "Al", "N", "Al", "N", "Al", "N", "Al", "N", "Ga", "N", "Ga", "N", "Ga", "N", "Ga", "N", "Al", "N", "Al", "N", "Al", "N", "Al", "N", "Ga", "N", "Ga", "N", "Ga", "N", "Ga", "N", "Al", "N", "Al", "N", "Al", "N", "Al", "N", "Ga", "N", "Ga", "N", "Ga", "N", "Ga", "N", "Al", "N", "Al", "N", "Al", "N", "Al", "N", "Ga", "N", "Ga", "N", "Ga", "N", "Ga", "N", "Al", "Al", "Al", "Al", "N", "N", "N", "N", "Ga", "N", "N", "N", "N", "Ga", "Ga", "Ga", "Al", "Al", "Al", "Al", "N", "N", "N", "N", "Ga", "Ga", "N", "N", "N", "N", "Ga", "Ga", "N", "N", "Ba", "Ba", "Ba", "Si", "Si", "Si", "Si", "Si", "Si", "Si", "Si", "Si", "Si", "Si", "Si", "Si", "Si", "Si", "Si", "Si", "Si", "Ba", "Ba", "Ba", "Si", "Si", "Si", "Si", "Si", "Si", "Si", "Si", "Si", "Si", "Si", "Si", "Si", "Si", "Si", "Si", "Si", "Si", "Ba", "Ba", "Ba", "Si", "Si", "Si", "Si", "Si", "Si", "Si", "Si", "Si", "Si", "Si", "Si", "Si", "Si", "Si"], "cartesian_positions_angstrom": [[0.638, 2.241, -15.124], [2.503, 7.334, -15.128], [-1.575, 7.275, -14.95], [4.716, 5.378, -14.091], [0.786, 4.764, -12.862], [-3.932, 4.753, -12.86], [-0.172, 0.964, -11.217], [3.327, 6.078, -11.217], [-1.586, 7.863, -11.125], [-1.567, 3.492, -10.67], [1.451, 2.635, -10.41], [1.686, 7.727, -10.404], [4.72, 5.524, -10.309], [1.781, 5.946, -10.322], [-4.911, 5.945, -10.33], [1.551, 3.228, -8.734], [1.593, 8.329, -8.731], [1.6, 5.143, -8.635], [-4.742, 5.146, -8.639], [-1.574, 8.29, -8.606], [-1.574, 3.218, -8.629], [4.718, 5.051, -8.518], [-1.571, 5.035, -8.405], [-3.168, 5.693, -7.733], [0.025, 5.695, -7.733], [-3.125, 7.656, -7.739], [-0.022, 7.657, -7.739], [3.138, 5.674, -7.679], [0.008, 0.575, -7.682], [-0.018, 2.525, -7.738], [3.163, 7.623, -7.736], [0.015, 5.106, -5.874], [0.003, 3.214, -5.932], [-3.159, 5.107, -5.873], [-3.149, 3.216, -5.932], [3.143, 5.097, -5.87], [3.131, 3.204, -5.921], [0.004, 0.001, -5.872], [0.014, 8.302, -5.922], [-1.573, 2.55, -4.994], [4.718, 5.681, -4.994], [1.573, 7.647, -4.994], [1.573, 5.681, -4.994], [1.573, 2.55, -4.994], [-4.718, 5.681, -4.994], [-1.573, 7.647, -4.994], [-1.573, 5.681, -4.994], [1.573, 5.109, -3.178], [1.573, 3.217, -3.178], [-1.573, 5.109, -3.178], [-1.573, 3.217, -3.178], [4.718, 5.109, -3.178], [-1.573, 8.314, -3.178], [-4.718, 5.109, -3.178], [1.573, 8.314, -3.178], [0.0, 2.55, -2.27], [0.0, 0.584, -2.27], [-3.145, 2.55, -2.27], [3.145, 5.681, -2.27], [3.145, 2.55, -2.27], [-3.145, 5.681, -2.27], [0.0, 7.647, -2.27], [0.0, 5.681, -2.27], [3.145, 5.109, -0.454], [3.145, 3.217, -0.454], [0.0, 5.109, -0.454], [0.0, 3.217, -0.454], [0.0, 0.012, -0.454], [0.0, 8.314, -0.454], [-3.145, 5.109, -0.454], [-3.145, 3.217, -0.454], [1.573, 2.55, 0.454], [-4.718, 5.681, 0.454], [-1.573, 2.55, 0.454], [4.718, 5.681, 0.454], [-1.573, 7.647, 0.454], [-1.573, 5.681, 0.454], [1.573, 7.647, 0.454], [1.573, 5.681, 0.454], [4.718, 5.109, 2.27], [-1.573, 8.314, 2.27], [1.573, 5.109, 2.27], [1.573, 3.217, 2.27], [-4.718, 5.109, 2.27], [1.573, 8.314, 2.27], [-1.573, 5.109, 2.27], [-1.573, 3.217, 2.27], [3.145, 2.55, 3.178], [-3.145, 5.681, 3.178], [0.0, 2.55, 3.178], [0.0, 0.584, 3.178], [0.0, 7.647, 3.178], [0.0, 5.681, 3.178], [-3.145, 2.55, 3.178], [3.145, 5.681, 3.178], [0.0, 0.012, 4.994], [0.0, 8.314, 4.994], [3.145, 5.109, 4.994], [3.145, 3.217, 4.994], [-3.145, 5.109, 4.994], [-3.145, 3.217, 4.994], [0.0, 5.109, 4.994], [0.0, 3.217, 4.994], [-1.565, 7.649, 5.903], [-1.573, 5.687, 5.899], [1.577, 2.55, 5.887], [-4.72, 5.684, 5.896], [1.566, 7.649, 5.903], [1.572, 5.687, 5.899], [-1.576, 2.55, 5.887], [4.72, 5.684, 5.896], [4.72, 5.107, 7.694], [-4.719, 5.108, 7.694], [1.57, 5.122, 7.705], [-1.569, 5.122, 7.706], [-1.586, 3.221, 7.725], [1.587, 3.221, 7.726], [1.546, 8.313, 7.749], [-1.545, 8.313, 7.749], [0.0, 2.552, 8.552], [3.157, 5.685, 8.589], [-3.156, 5.685, 8.589], [-0.0, 0.588, 8.601], [0.0, 5.68, 8.611], [3.116, 7.642, 8.603], [-3.115, 7.641, 8.604], [0.001, 7.631, 8.709], [0.0, 10.163, 10.39], [3.137, 5.112, 10.395], [-3.135, 5.112, 10.397], [0.001, 5.163, 10.451], [-3.151, 3.219, 10.481], [0.0, 3.239, 10.478], [3.153, 3.219, 10.483], [0.002, 8.295, 10.622], [-1.574, 2.39, 11.044], [1.575, 2.391, 11.043], [-1.591, 5.691, 11.247], [1.592, 5.69, 11.248], [-4.726, 5.665, 11.291], [4.724, 5.664, 11.294], [-1.619, 7.585, 11.498], [1.625, 7.584, 11.498], [2.012, 8.053, 13.352], [-1.988, 8.049, 13.355], [0.015, 10.004, 13.496], [2.29, 4.966, 13.578], [-2.244, 4.964, 13.585], [0.019, 2.788, 14.954], [2.052, 7.837, 15.016], [-2.021, 7.836, 15.019], [-2.071, 1.87, 15.891], [2.104, 1.87, 15.892], [0.015, 6.894, 15.94], [0.019, 4.61, 16.455], [-4.204, 4.667, 16.447], [4.239, 4.668, 16.446], [2.138, 4.581, 17.57], [0.019, 9.677, 17.599], [-2.098, 4.58, 17.569], [2.118, 2.317, 18.251], [0.018, 7.399, 18.266], [-2.082, 2.316, 18.251], [2.124, 6.507, 18.96], [0.019, 1.42, 18.969], [-2.085, 6.506, 18.96], [-4.182, 4.314, 20.184], [0.013, 4.323, 20.167], [4.207, 4.314, 20.185], [2.118, 6.517, 21.412], [0.019, 1.424, 21.412], [-2.08, 6.517, 21.412], [2.115, 2.304, 22.12], [0.018, 7.399, 22.121], [-2.078, 2.304, 22.121], [2.117, 4.586, 22.78], [0.022, 9.684, 22.782], [-2.074, 4.586, 22.78], [-4.17, 4.686, 23.833], [0.022, 4.691, 23.833], [4.214, 4.686, 23.833], [2.118, 1.873, 24.492], [0.019, 6.971, 24.493], [-2.079, 1.873, 24.492], [2.116, 7.849, 25.201], [0.02, 2.758, 25.19], [-2.077, 7.849, 25.201], [2.118, 4.957, 26.44], [0.017, 10.059, 26.408], [-2.084, 4.957, 26.44], [2.112, 7.848, 27.664], [0.019, 2.769, 27.646], [-2.075, 7.848, 27.664], [2.092, 1.85, 28.358], [0.018, 6.946, 28.374], [-2.054, 1.851, 28.358], [-4.223, 4.68, 29.04], [0.022, 4.689, 29.043], [4.266, 4.682, 29.041], [2.174, 4.646, 30.144], [0.023, 9.716, 30.279], [-2.126, 4.645, 30.138], [2.059, 2.339, 30.712], [0.018, 7.417, 30.739], [-2.019, 2.34, 30.712]]}, "structure_relaxed_in_r2scan": {"lattice_angstrom": [[6.291, 5.098, 0.0], [-6.291, 5.098, 0.0], [-4.701, -0.856, 46.781]], "species": ["Si", "Si", "Si", "Ba", "Ba", "Ba", "Si", "Si", "Ba", "Ga", "Si", "Si", "N", "N", "N", "N", "N", "Al", "Al", "N", "N", "Al", "Al", "N", "N", "Ga", "Ga", "N", "N", "Ga", "Ga", "Al", "N", "Al", "N", "Al", "N", "Al", "N", "Ga", "N", "Ga", "N", "Ga", "N", "Ga", "N", "Al", "N", "Al", "N", "Al", "N", "Al", "N", "Ga", "N", "Ga", "N", "Ga", "N", "Ga", "N", "Al", "N", "Al", "N", "Al", "N", "Al", "N", "Ga", "N", "Ga", "N", "Ga", "N", "Ga", "N", "Al", "N", "Al", "N", "Al", "N", "Al", "N", "Ga", "N", "Ga", "N", "Ga", "N", "Ga", "N", "Al", "N", "Al", "N", "Al", "N", "Al", "N", "Ga", "N", "Ga", "N", "Ga", "N", "Ga", "N", "Al", "Al", "Al", "Al", "N", "N", "N", "N", "Ga", "N", "N", "N", "N", "Ga", "Ga", "Ga", "Al", "Al", "Al", "Al", "N", "N", "N", "N", "Ga", "Ga", "N", "N", "N", "N", "Ga", "Ga", "N", "N", "Ba", "Ba", "Ba", "Si", "Si", "Si", "Si", "Si", "Si", "Si", "Si", "Si", "Si", "Si", "Si", "Si", "Si", "Si", "Si", "Si", "Si", "Ba", "Ba", "Ba", "Si", "Si", "Si", "Si", "Si", "Si", "Si", "Si", "Si", "Si", "Si", "Si", "Si", "Si", "Si", "Si", "Si", "Si", "Ba", "Ba", "Ba", "Si", "Si", "Si", "Si", "Si", "Si", "Si", "Si", "Si", "Si", "Si", "Si", "Si", "Si", "Si"], "cartesian_positions_angstrom": [[0.639, 2.338, -15.191], [2.504, 7.435, -15.191], [-1.574, 7.356, -15.0], [4.717, 5.458, -14.143], [0.739, 4.752, -12.836], [-3.885, 4.754, -12.84], [-0.172, 0.887, -11.236], [3.318, 5.988, -11.235], [-1.572, 7.892, -11.176], [-1.576, 3.405, -10.696], [1.448, 2.668, -10.404], [1.7, 7.767, -10.404], [4.718, 5.543, -10.272], [1.788, 5.987, -10.313], [-4.934, 5.988, -10.312], [1.553, 3.243, -8.714], [1.593, 8.341, -8.714], [1.593, 5.161, -8.635], [-4.739, 5.161, -8.634], [-1.572, 8.3, -8.585], [-1.573, 3.225, -8.646], [4.718, 5.059, -8.498], [-1.573, 5.094, -8.567], [-3.161, 5.695, -7.727], [0.015, 5.695, -7.726], [-3.126, 7.656, -7.74], [-0.019, 7.656, -7.74], [3.134, 5.684, -7.664], [0.012, 0.587, -7.664], [-0.026, 2.539, -7.741], [3.171, 7.636, -7.741], [0.006, 5.108, -5.9], [0.002, 3.215, -5.92], [-3.151, 5.108, -5.9], [-3.148, 3.215, -5.92], [3.139, 5.1, -5.877], [3.132, 3.206, -5.906], [0.006, 0.003, -5.877], [0.013, 8.303, -5.906], [-1.573, 2.55, -4.994], [4.718, 5.681, -4.994], [1.573, 7.647, -4.994], [1.573, 5.681, -4.994], [1.573, 2.55, -4.994], [-4.718, 5.681, -4.994], [-1.573, 7.647, -4.994], [-1.573, 5.681, -4.994], [1.573, 5.109, -3.178], [1.573, 3.217, -3.178], [-1.573, 5.109, -3.178], [-1.573, 3.217, -3.178], [4.718, 5.109, -3.178], [-1.573, 8.314, -3.178], [-4.718, 5.109, -3.178], [1.573, 8.314, -3.178], [0.0, 2.55, -2.27], [0.0, 0.584, -2.27], [-3.145, 2.55, -2.27], [3.145, 5.681, -2.27], [3.145, 2.55, -2.27], [-3.145, 5.681, -2.27], [0.0, 7.647, -2.27], [0.0, 5.681, -2.27], [3.145, 5.109, -0.454], [3.145, 3.217, -0.454], [0.0, 5.109, -0.454], [0.0, 3.217, -0.454], [0.0, 0.012, -0.454], [0.0, 8.314, -0.454], [-3.145, 5.109, -0.454], [-3.145, 3.217, -0.454], [1.573, 2.55, 0.454], [-4.718, 5.681, 0.454], [-1.573, 2.55, 0.454], [4.718, 5.681, 0.454], [-1.573, 7.647, 0.454], [-1.573, 5.681, 0.454], [1.573, 7.647, 0.454], [1.573, 5.681, 0.454], [4.718, 5.109, 2.27], [-1.573, 8.314, 2.27], [1.573, 5.109, 2.27], [1.573, 3.217, 2.27], [-4.718, 5.109, 2.27], [1.573, 8.314, 2.27], [-1.573, 5.109, 2.27], [-1.573, 3.217, 2.27], [3.145, 2.55, 3.178], [-3.145, 5.681, 3.178], [0.0, 2.55, 3.178], [0.0, 0.584, 3.178], [0.0, 7.647, 3.178], [0.0, 5.681, 3.178], [-3.145, 2.55, 3.178], [3.145, 5.681, 3.178], [0.0, 0.012, 4.994], [0.0, 8.314, 4.994], [3.145, 5.109, 4.994], [3.145, 3.217, 4.994], [-3.145, 5.109, 4.994], [-3.145, 3.217, 4.994], [0.0, 5.109, 4.994], [0.0, 3.217, 4.994], [-1.565, 7.648, 5.913], [-1.573, 5.688, 5.891], [1.576, 2.549, 5.894], [-4.72, 5.685, 5.888], [1.565, 7.648, 5.912], [1.573, 5.687, 5.891], [-1.576, 2.549, 5.894], [4.72, 5.685, 5.888], [4.72, 5.107, 7.697], [-4.719, 5.108, 7.697], [1.569, 5.121, 7.707], [-1.568, 5.121, 7.708], [-1.585, 3.219, 7.717], [1.586, 3.219, 7.718], [1.548, 8.312, 7.745], [-1.547, 8.312, 7.746], [0.0, 2.551, 8.566], [3.154, 5.688, 8.574], [-3.154, 5.688, 8.575], [-0.0, 0.589, 8.585], [0.0, 5.686, 8.596], [3.12, 7.641, 8.616], [-3.12, 7.641, 8.617], [0.001, 7.635, 8.725], [0.0, 10.179, 10.394], [3.136, 5.12, 10.397], [-3.136, 5.12, 10.398], [0.0, 5.165, 10.45], [-3.152, 3.226, 10.462], [0.0, 3.242, 10.442], [3.153, 3.226, 10.464], [0.002, 8.306, 10.607], [-1.574, 2.413, 11.078], [1.574, 2.414, 11.081], [-1.588, 5.696, 11.23], [1.588, 5.696, 11.232], [-4.723, 5.681, 11.265], [4.723, 5.68, 11.266], [-1.624, 7.592, 11.51], [1.628, 7.592, 11.51], [2.037, 8.076, 13.33], [-2.015, 8.075, 13.333], [0.011, 9.998, 13.535], [2.3, 4.968, 13.616], [-2.271, 4.966, 13.62], [0.015, 2.763, 14.942], [2.052, 7.816, 15.01], [-2.028, 7.816, 15.012], [-2.07, 1.858, 15.858], [2.097, 1.857, 15.861], [0.013, 6.884, 15.901], [0.014, 4.596, 16.422], [-4.213, 4.657, 16.423], [4.24, 4.658, 16.423], [2.129, 4.602, 17.529], [0.014, 9.7, 17.561], [-2.101, 4.601, 17.529], [2.118, 2.33, 18.199], [0.014, 7.415, 18.206], [-2.09, 2.329, 18.196], [2.119, 6.54, 18.904], [0.014, 1.446, 18.926], [-2.09, 6.539, 18.904], [-4.18, 4.311, 20.176], [0.015, 4.326, 20.153], [4.209, 4.311, 20.177], [2.114, 6.549, 21.421], [0.015, 1.456, 21.422], [-2.085, 6.548, 21.421], [2.107, 2.341, 22.122], [0.015, 7.424, 22.125], [-2.077, 2.341, 22.124], [2.108, 4.62, 22.779], [0.015, 9.71, 22.778], [-2.077, 4.62, 22.779], [-4.174, 4.674, 23.818], [0.015, 4.684, 23.827], [4.204, 4.674, 23.817], [2.104, 1.868, 24.458], [0.016, 6.972, 24.457], [-2.073, 1.868, 24.459], [2.12, 7.843, 25.172], [0.016, 2.765, 25.169], [-2.089, 7.843, 25.172], [2.124, 4.983, 26.454], [0.016, 10.086, 26.42], [-2.092, 4.983, 26.454], [2.109, 7.856, 27.68], [0.016, 2.784, 27.679], [-2.077, 7.856, 27.68], [2.086, 1.875, 28.382], [0.016, 6.977, 28.392], [-2.054, 1.875, 28.382], [-4.24, 4.701, 29.068], [0.016, 4.717, 29.071], [4.272, 4.701, 29.068], [2.182, 4.683, 30.17], [0.016, 9.741, 30.323], [-2.149, 4.683, 30.169], [2.054, 2.369, 30.722], [0.016, 7.436, 30.753], [-2.022, 2.369, 30.721]]}}], "notes_on_the_results": {"notes": ["the search could add or remove atoms at the chemical potentials given, as if from a reservoir, and the interface energy includes what that gained; had the two crystals been their only source, with pure elements left over or the alloy's proportions shifted, the same cells would give 0.62 J/m², or less if those elements reacted in turn"]}, "run_times": ["structure search with the learned potential PET-MAD (205 atoms): 1,245 s on 16 vCPUs (AMD EPYC).", "r²SCAN relaxation in our DFT code (205 atoms): 329 s on 16 vCPUs (Intel Xeon).", "r²SCAN single point in our DFT code (205 atoms): 1,281 s on 16 vCPUs (Intel Xeon)."]}